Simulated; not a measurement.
{"material": "amorphous Zr₅₅Hf₄₅ oxide", "family": "amorphous high-κ oxides", "design": {"base": "Zr", "second": "Hf", "second_percent": 45, "third": null, "third_percent": 0, "fourth": null, "fourth_percent": 0, "nitrogen": 0}, "nominal_atomic_percent": {"Hf": 15.0, "O": 66.67, "Zr": 18.33}, "method": "One cell of this glass, which learned potentials quenched from the melt and DFT then relaxed. One cell's values scatter about the glass's. Springs kept the hot anions from pairing. So fast a quench leaves more disorder than a real glass has, and the composition may really crystallise or unmix. VASP then calculated the cells in r²SCAN+rVV10 at one k-point, without spin. A cell counts as relaxed if no force is over 0.15 eV/Å. A learned potential proposes how the ions follow a strain or a field, and directions in which it slides are pinned. That can leave one cell's modulus a fifth too high. The moduli are Voigt's averages, an upper bound. Neighbours are counted within 1.32 times the cation's usual distance to its three nearest anions, and their means are over the cations. The mean bond length averages each kind of bond's median. The formation energy is from the elements' crystals and molecules, whose runs had their own cutoff and k-meshes, with no correction. The electrons' responses are plain r²SCAN's. The spectrum is of independent electrons on a finer mesh, with the empty bands raised by HSE06's shift. Tauc's line is fitted where α is 30,000 to 200,000 per cm, and no gap is given where it ends well below the cells' lowest transitions. The index is at 633 nm, from ε∞ in a finite field, with that spectrum's dispersion.", "check_against_measurements": {"summary": "Against measurements on dense films and bulk glasses of oxides and oxynitrides, this method's mean error, and its root-mean-square error in a change, were: density 1% low and 5% (45 cases); Young's modulus 18% low and 21% (29 cases); index 1% high and 3% (34 cases); dielectric constant κ 3% low and 37% (76 cases); Tauc gap 13% low and 23% (31 cases, and 1 with no value). Over amorphous materials of all sorts, they were 1% high and 2% for 50 bond lengths, and 1% high and 13% for 53 coordination numbers. No formation energy or thermal conductivity was compared.", "properties": {"density": {"bar": "met", "least_change_taken_as_resolved": "12%"}, "Young's modulus": {"bar": "missed, with an error in a change of 21% (23% among films), against a bar of 11% and 64% for predicting no change", "least_change_taken_as_resolved": "26%"}, "refractive index": {"bar": "missed, with an error in a change of 4.1% among films, against a bar of 3.5% and 19% for predicting no change", "least_change_taken_as_resolved": "7%"}, "dielectric constant κ": {"bar": "missed, with an error in a change of 37% (45% among films), against a bar of 15% and 90% for predicting no change", "least_change_taken_as_resolved": "57%"}, "Tauc gap": {"bar": "missed, with an error in a change of 23%, against a bar of 9% and 39% for predicting no change", "least_change_taken_as_resolved": "26%"}, "mean bond length": {"bar": "missed, with an error in a change of 2.7% among films, against a bar of 2% and 22% for predicting no change", "least_change_taken_as_resolved": "4%"}, "mean coordination number": {"bar": "missed, with an error in a change of 13% (15% among films), against a bar of 10% and 69% for predicting no change", "least_change_taken_as_resolved": "17%"}}}, "known_limit": "In the comparison with measurements, five of nine films with much La or Zr had a calculated κ of 1.6 to 1.8 times the measured one, though two of LaLuO₃ had a third too little. So a rise in κ that comes from adding either may not be real.", "atoms_in_the_cell": {"Hf": 15, "O": 68, "Zr": 19}, "density_g_per_cm3": 7.313, "youngs_modulus_gpa": 138.268, "mean_coordination": 6.529, "mean_bond_length_angstrom": 2.134, "formation_energy_ev_per_atom": -3.674, "bulk_modulus_gpa": 139.676, "shear_modulus_gpa": 51.785, "failures": [], "structure_from_the_learned_potential": {"cubic_cell_side_angstrom": 10.804, "positions_angstrom": {"Hf": [[8.405, 0.036, 0.576], [3.814, 0.242, 5.756], [10.002, 10.59, 7.915], [6.126, 8.673, 1.472], [7.399, 2.104, 5.793], [10.352, 2.798, 7.173], [4.473, 3.418, 5.193], [7.851, 7.972, 9.066], [1.698, 5.634, 3.145], [2.678, 2.058, 8.487], [9.655, 2.955, 10.437], [1.557, 8.858, 6.721], [9.598, 10.764, 4.537], [6.523, 6.095, 3.415], [6.363, 2.495, 9.162]], "O": [[0.729, 7.018, 6.759], [6.865, 1.535, 7.547], [9.764, 7.396, 9.08], [5.069, 10.024, 9.659], [7.604, 7.582, 2.34], [6.538, 5.391, 1.441], [4.143, 4.885, 6.517], [0.735, 4.465, 6.906], [10.318, 4.818, 0.207], [3.259, 7.599, 6.862], [7.521, 0.055, 5.075], [8.498, 5.453, 3.278], [2.926, 6.199, 4.636], [6.353, 10.695, 1.155], [2.563, 0.573, 9.937], [6.21, 7.954, 7.814], [9.885, 10.074, 10.145], [1.871, 0.921, 1.718], [2.592, 7.939, 2.868], [8.476, 3.639, 1.405], [4.942, 7.15, 2.645], [1.205, 9.367, 0.859], [5.114, 1.72, 2.068], [7.568, 6.236, 10.126], [1.986, 3.915, 1.745], [8.325, 9.477, 7.631], [5.4, 1.498, 4.915], [9.759, 1.56, 8.837], [6.013, 7.004, 5.223], [1.149, 6.098, 9.155], [5.245, 7.593, 10.802], [4.547, 6.285, 8.583], [1.056, 1.491, 7.427], [7.704, 1.765, 10.488], [8.143, 6.419, 7.215], [2.665, 9.365, 4.927], [2.783, 3.633, 4.208], [9.86, 7.465, 1.051], [5.503, 4.312, 3.511], [9.33, 1.151, 6.314], [3.883, 9.608, 1.387], [7.548, 2.306, 3.532], [8.43, 10.539, 2.606], [0.338, 4.159, 3.561], [6.411, 3.937, 5.949], [5.629, 9.444, 3.426], [7.618, 8.991, 10.758], [3.114, 10.146, 7.455], [9.479, 4.057, 8.544], [4.568, 1.791, 9.359], [0.741, 9.355, 8.517], [9.046, 3.489, 5.607], [0.173, 6.735, 3.708], [8.687, 8.631, 4.742], [10.796, 9.951, 6.039], [1.498, 6.489, 1.049], [3.655, 2.088, 6.67], [2.726, 8.109, 9.875], [5.625, 3.52, 0.073], [10.002, 1.372, 0.911], [0.1, 9.641, 3.333], [5.18, 9.545, 5.926], [2.667, 0.833, 4.104], [10.489, 1.674, 3.792], [3.655, 5.519, 0.333], [6.369, 4.421, 8.623], [0.932, 2.681, 10.176], [2.741, 4.045, 8.837]], "Zr": [[8.638, 5.793, 0.998], [4.264, 8.55, 8.577], [6.398, 0.437, 3.239], [9.29, 3.541, 3.598], [1.599, 2.427, 3.157], [7.089, 8.918, 5.994], [0.793, 0.414, 0.035], [6.028, 5.708, 7.104], [2.072, 9.944, 2.85], [0.543, 7.921, 10.302], [6.359, 3.329, 1.906], [10.062, 5.914, 7.71], [4.365, 0.429, 0.224], [9.685, 7.976, 3.081], [3.33, 7.507, 0.948], [1.72, 4.644, 10.657], [2.439, 5.665, 7.412], [5.488, 5.491, 10.298], [4.013, 7.823, 4.546]]}}, "structure_relaxed_by_dft": {"cubic_cell_side_angstrom": 10.768, "positions_angstrom": {"Hf": [[8.372, 0.048, 0.588], [3.798, 0.246, 5.744], [9.989, 10.585, 7.893], [6.098, 8.647, 1.456], [7.372, 2.091, 5.77], [10.301, 2.802, 7.144], [4.452, 3.401, 5.171], [7.834, 7.976, 9.041], [1.721, 5.615, 3.146], [2.655, 2.028, 8.461], [9.634, 2.954, 10.397], [1.559, 8.845, 6.712], [9.578, 10.73, 4.521], [6.489, 6.064, 3.395], [6.336, 2.477, 9.134]], "O": [[0.74, 7.003, 6.714], [6.802, 1.51, 7.513], [9.732, 7.367, 9.04], [5.069, 9.998, 9.674], [7.569, 7.546, 2.315], [6.517, 5.357, 1.43], [4.147, 4.87, 6.481], [0.741, 4.432, 6.854], [10.297, 4.817, 0.189], [3.267, 7.604, 6.856], [7.497, 0.042, 5.065], [8.47, 5.448, 3.274], [2.864, 6.204, 4.711], [6.34, 10.677, 1.176], [2.554, 0.546, 9.91], [6.202, 7.934, 7.801], [9.84, 10.064, 10.089], [1.919, 0.915, 1.699], [2.582, 7.882, 2.882], [8.461, 3.631, 1.404], [4.915, 7.109, 2.629], [1.206, 9.32, 0.869], [5.054, 1.703, 2.069], [7.537, 6.228, 10.077], [1.996, 3.883, 1.71], [8.319, 9.449, 7.598], [5.374, 1.479, 4.904], [9.653, 1.591, 8.8], [5.987, 6.968, 5.205], [1.165, 6.083, 9.098], [5.222, 7.566, 10.753], [4.545, 6.262, 8.546], [0.994, 1.426, 7.446], [7.663, 1.781, 10.492], [8.113, 6.411, 7.16], [2.649, 9.348, 4.915], [2.784, 3.688, 4.153], [9.828, 7.448, 1.04], [5.486, 4.278, 3.49], [9.29, 1.149, 6.288], [3.889, 9.569, 1.412], [7.518, 2.28, 3.518], [8.41, 10.482, 2.611], [0.337, 4.142, 3.504], [6.39, 3.918, 5.907], [5.611, 9.384, 3.443], [7.591, 8.974, 10.736], [3.099, 10.154, 7.452], [9.453, 4.072, 8.516], [4.535, 1.784, 9.324], [0.743, 9.309, 8.504], [9.011, 3.485, 5.585], [0.189, 6.708, 3.691], [8.66, 8.586, 4.729], [10.768, 9.919, 6.018], [1.491, 6.461, 1.049], [3.597, 2.101, 6.63], [2.723, 8.081, 9.849], [5.573, 3.494, 0.063], [9.974, 1.371, 0.918], [0.11, 9.6, 3.326], [5.15, 9.501, 5.922], [2.655, 0.849, 4.1], [10.456, 1.668, 3.784], [3.643, 5.496, 0.335], [6.362, 4.388, 8.587], [0.933, 2.653, 10.114], [2.742, 4.019, 8.785]], "Zr": [[8.607, 5.781, 0.977], [4.27, 8.53, 8.576], [6.37, 0.418, 3.243], [9.259, 3.536, 3.565], [1.608, 2.425, 3.13], [7.071, 8.885, 5.979], [0.793, 0.399, 0.043], [6.02, 5.685, 7.073], [2.076, 9.898, 2.844], [0.554, 7.868, 10.261], [6.33, 3.296, 1.883], [10.031, 5.911, 7.65], [4.323, 0.46, 0.261], [9.646, 7.941, 3.071], [3.318, 7.477, 0.955], [1.726, 4.628, 10.598], [2.441, 5.651, 7.341], [5.47, 5.466, 10.254], [4.005, 7.803, 4.567]]}}, "run_times": ["melt and quench on the learned potential PET-MAD-S 1.6 (with VASP's single points, to correct its pressure), 4 runs (99 atoms): 7,047 to 10,570 s each on 4 vCPUs (AMD EPYC).", "r²SCAN+rVV10 relaxation in VASP, 6 runs (99 to 102 atoms): 249 to 1,304 s each on 16 vCPUs (AMD EPYC, Intel Xeon).", "r²SCAN response to a field in VASP, 4 runs (99 to 102 atoms): 1,124 to 2,703 s each on 16 vCPUs (AMD EPYC, Intel Xeon).", "r²SCAN+rVV10 force constants in VASP, 4 runs (99 to 102 atoms): 477 to 981 s each on 16 vCPUs (AMD EPYC, Intel Xeon).", "r²SCAN+rVV10 elastic constants in VASP, 5 runs (99 to 102 atoms): 745 to 1,423 s each on 16 vCPUs (AMD EPYC, Intel Xeon).", "HSE06 levels in VASP, 4 runs (99 to 102 atoms): 217 to 410 s each on 16 vCPUs (AMD EPYC).", "r²SCAN optical spectrum in VASP, 4 runs (99 to 102 atoms): 616 to 945 s each on 16 vCPUs (AMD EPYC).", "melt and quench on the learned potential PET-MAD-S 1.6, 2 runs (102 atoms): 5,128 to 8,525 s each on 4 vCPUs (AMD EPYC, Intel Xeon).", "r²SCAN+rVV10 elastic constants in VASP, with no result: 856 s on 16 vCPUs (AMD EPYC)."]}